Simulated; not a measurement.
{"formula": "AgZnInTe3", "space_group": "Cm", "property": "surface energy and band edges", "of": {"face": "(1 0 0)", "terminations": ["AgTe, with InTe at 2.33 Å beneath it as cut", "ZnTe, with InTe at 2.23 Å beneath it as cut"]}, "method": {"name": "r²SCAN+rVV10 on a slab", "program": "dft"}, "notes": ["The cut breaks 3.5 Ag–Te (2.78 Å) and 3.5 Zn–Te (2.60 Å) bonds per nm², for the two new faces together.", "The slab's two sides differ, so its energy and stress are their means, and any pair of numbers is in the order of the terminations.", "The slab is bare and stoichiometric. A learned potential (PET-OMat) chose its cut.", "The values leave out spin–orbit coupling.", "The remaining notes are on the crystal's structure and ground state.", "r²SCAN+rVV10 puts Cu's and Ag's filled d levels too high, so such a compound's gap is typically 0.6 to 1.1 eV too narrow, and can close.", "With spin–orbit coupling a gap in r²SCAN+rVV10 is usually too narrow, so it needn't be nearer the real one than the gap without."], "caution": "Some of these results are doubtful; see the notes after them.", "values": {"mean_surface_energy_J_per_m2": null, "ionisation_energy_eV": null, "electron_affinity_eV": null}, "structure": {"cell": {"a": 14.823, "b": 4.45, "c": 6.367, "beta": 115.52}, "sites": [["Ag", "2a", 0, 0, 0], ["Zn", "2a", 0.3389, 0, 0.3382], ["In", "2a", 0.6688, 0, 0.6552], ["Te", "2a", 0.1746, 0, 0.9364], ["Te", "2a", 0.4945, 0, 0.2489], ["Te", "2a", 0.8377, 0, 0.5656]], "relaxed_in": "r²SCAN+rVV10", "starting_structure": "a calculated one, made by putting other elements into a structure from the Materials Project or the Crystallography Open Database and relaxing it with the learned potential PET-OMat", "slab": {"atoms": 18, "thickness_A": 20.1, "surface_cell": {"a": 4.45, "b": 6.37, "gamma": 90.0}}}, "ground_state": {"method": "r²SCAN+rVV10", "program": "dft", "energy_above_hull_meV_per_atom": 14, "magnetic_order": "none"}, "notes_on_the_results": {"notes": ["Those differ slightly, which adds to the error of any difference between the runs, and can by itself fail a check.", "As cut, the slab seems to have an electric field inside, from a polar cut or from charge that passes between its sides, and it wasn't relaxed. Another termination of this face needn't have one. Such a field tilts a slab's levels, and makes its energy depend on its thickness. So its figures are unreliable, and none is given as a value."], "on_the_method": {"known_error": "None applies, since it gives no value."}}, "run_times": {"this_property": ["The learned potential PET-OMat, first guess at the structure, which DFT may not use (6 atoms): 8 s on 4 vCPUs (Intel Xeon).", "The learned potential PET-OMat, screening and relaxations of candidate slabs, 5 runs (at most 128 atoms): from 35 s (1 face) to 3.0 min (15 faces) on 16 vCPUs, summing to 5.8 min.", "r²SCAN+rVV10 relaxation in a fixed cell (30 atoms, 8 k-points, cell with vacuum, 6 steps): 2.4 min on 4 vCPUs (Intel Xeon 6975P-C).", "r²SCAN+rVV10 relaxation in a fixed cell (48 atoms, 8 k-points, cell with vacuum, 6 steps): 66 s on 16 vCPUs (AMD EPYC).", "r²SCAN+rVV10 single point, 4 runs: from 13 s (6 atoms, 240 k-points) to 70 s (48 atoms, 15 k-points, cell with vacuum) on 16 vCPUs, summing to 2.6 min.", "r²SCAN+rVV10 single point, 9 runs: from 28 s (6 atoms, 168 k-points) to 5.5 min (6 atoms, 1,092 k-points) on 4 vCPUs, summing to 16 min.", "r²SCAN+rVV10 single point, 5 runs: from 4 s (18 atoms, 117 k-points, cell with vacuum) to 11 s (48 atoms, 49 k-points, cell with vacuum) on one H100 GPU, summing to 32 s.", "r²SCAN+rVV10 single point with band energies, 2 runs (48 atoms, bands at 17 k-points, cell with vacuum): 1.9 min (12 k-points) and 2.2 min (15 k-points) on 16 vCPUs (AMD EPYC).", "HSE06 single point with band energies (6 atoms, 72 k-points, bands at 1 k-point): 19 s on 16 vCPUs (AMD EPYC).", "HSE06 single point, 2 runs: 37 s (6 atoms, 72 k-points) and 16 min (30 atoms, 6 k-points, cell with vacuum) on 16 vCPUs (AMD EPYC).", "r²SCAN+rVV10 single point with band energies, 2 runs (6 atoms, bands at 1 k-point): 8 s (72 k-points) and 13 s (135 k-points) on 4 vCPUs.", "r²SCAN+rVV10 single point, 12 runs: from 13 s (12 atoms, 96 k-points) to 4.0 min (48 atoms, 49 k-points, cell with vacuum) on 16 vCPUs (AMD EPYC), summing to 16 min.", "r²SCAN+rVV10 single point (6 atoms, 168 k-points): 27 s on 4 vCPUs (AMD EPYC).", "r²SCAN+rVV10 relaxation in a fixed cell, 2 runs (9 k-points, cell with vacuum, 6 steps): 52 s (30 atoms) and 2.0 min (48 atoms) on 16 vCPUs (AMD EPYC).", "HSE06 single point (30 atoms, 6 k-points, cell with vacuum): 2.5 min on 16 vCPUs (AMD EPYC).", "Together these used 15 vCPU-hours and 32 s of an H100.", "These runs were for 8 cuts of its faces together."]}}